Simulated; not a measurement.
{"formula": "CsLiCe2S4", "space_group": "Cmcm", "property": "band gap", "method": {"name": "HSE06, without phonons or spin–orbit coupling", "program": "dft", "known_error": "We have no test on such magnets, and in our tests on 44 magnetic insulators of 3d metals HSE06 missed the measured gap by 0.7 eV on average."}, "notes": ["Coordinates of k are in the reciprocal axes of the conventional cell.", "The remaining notes are on the crystal's structure and ground state.", "r²SCAN leaves the 4f electron of trivalent Ce at the Fermi level, which can make an insulator a metal. A partly filled 4f shell has several states in r²SCAN, and a calculation can end in one that is up to 0.1 eV per atom above the lowest.", "r²SCAN+rVV10 can choose the wrong magnetic order, or give one to a crystal that really has none."], "caution": "The crystal's structure or ground state is in some doubt; see the notes after the results.", "structure": {"cell": {"a": 4.222, "b": 14.245, "c": 14.386}, "sites": [["Cs", "4c", 0, 0.1047, 0.25], ["Li", "4c", 0, 0.8285, 0.25], ["Ce", "8f", 0, 0.3664, 0.0588], ["S", "4a", 0, 0, 0], ["S", "4c", 0, 0.4115, 0.25], ["S", "8f", 0, 0.2572, 0.6058]], "relaxed_in": "r²SCAN+rVV10", "starting_structure": "a calculated one from the Alexandria database"}, "values": {"band_gap_eV": 2.71, "gap_type": "indirect, but nearly direct", "valence_top_at": "zone-boundary point k = (0.5, 0.5, 0)", "conduction_bottom_at": "zone-boundary point k = (0, 1, 0)", "least_direct_gap_eV": 2.73, "least_direct_gap_at": "zone-boundary point k = (0, 1, 0)"}, "ground_state": {"method": "r²SCAN+rVV10", "program": "dft", "energy_above_hull_meV_per_atom": 0, "band_gap_eV": 0.5, "magnetic_order": "antiferromagnetic", "kind_of_order_is_decided_in_this_method": false}, "notes_on_the_results": {"notes": ["The remaining notes are on the crystal's structure and ground state.", "The magnetic order is undecided, since the states that were compared may fill their orbitals differently."]}, "run_times": {"this_property": ["HSE06 single point with band energies (16 atoms, 20 k-points, bands at 4 k-points, spin-polarised): 12 min on 16 vCPUs (Intel Xeon)."]}}